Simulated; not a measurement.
{"formula": "HgCrTeO6", "space_group": "C2/c", "property": "band gap", "method": {"name": "HSE06, without phonons or spin–orbit coupling, but for the values that name the coupling", "program": "dft", "known_error": "In our tests on 44 magnetic insulators of 3d metals, HSE06 missed the measured gap, mostly an edge of absorption, by 0.7 eV on average, and was usually too wide."}, "notes": ["Whether the gap is direct is judged in the zone of the magnetic cell, which is twice as large as the crystal's primitive cell and folds its bands.", "Excitations within a partly filled d shell can absorb light far below this gap.", "That is with the moments along c, and is only an estimate, since a magnet's band edges may be other states in the two methods.", "The remaining notes are on the crystal's structure and ground state.", "r²SCAN can choose the wrong magnetic order, or give one to a crystal that really has none."], "caution": "The crystal's structure or ground state is in some doubt; see the notes after the results.", "structure": {"cell": {"a": 5.089, "b": 9.047, "c": 10.217, "beta": 96.16}, "sites": [["Hg", "4a", 0, 0, 0], ["Cr", "4e", 0, 0.3021, 0.25], ["Te", "4e", 0, 0.6217, 0.25], ["O", "8f", 0.1047, 0.4563, 0.1472], ["O", "8f", 0.1695, 0.1478, 0.1387], ["O", "8f", 0.1841, 0.2411, 0.6489]], "relaxed_in": "r²SCAN", "starting_structure": "a calculated one from the Open Quantum Materials Database"}, "values": {"band_gap_eV": 2.85, "gap_type": "indirect, but nearly direct", "least_direct_gap_eV": 2.87, "band_gap_with_spin_orbit_eV": 2.85}, "ground_state": {"method": "r²SCAN", "program": "dft", "energy_above_hull_meV_per_atom": 12, "band_gap_eV": 0.93, "band_gap_with_spin_orbit_eV": 0.93, "magnetic_order": "antiferromagnetic"}, "notes_on_the_results": {"notes": ["Spin–orbit coupling doesn't change the gap in r²SCAN on this structure, and so is taken not to change HSE06's.", "The remaining notes are on the crystal's structure and ground state.", "The crystal's relaxation moved far from the starting structure."]}, "run_times": {"this_property": ["HSE06 single point with band energies (36 atoms, 16 k-points, bands at 5 k-points, spin-polarised): 75 s on 32 vCPUs (AMD EPYC)."]}}